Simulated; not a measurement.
{"formula": "Mg2PdSi", "space_group": "P6_3/mmc", "property": "electric field gradients and quadrupole couplings", "method": {"name": "r²SCAN", "program": "our DFT code", "known_error": "In our tests on 74 crystals, 83 quadrupole couplings of various elements lay typically 10% from the measured ones, and within 25% four times in five, though small ones can be far off."}, "notes": ["The gradients are for atoms at rest. Vzz is the tensor's principal value of largest size. A coupling is the size of eQVzz/h, for the isotope's tabulated quadrupole moment Q (Stone, IAEA, INDC(NDS)-0833, 2021).", "The gradient at Pd is what is left of large parts that cancel. In our repeats of gradients over 0.3 × 10²¹ V/m² that passed our other checks, our DFT code's and VASP's sizes differed by over a quarter at 3 of 36 sites of Pd and 12 of 55 of Pt."], "caution": "Some of these results are doubtful; see the notes after them.", "values": {"sites": {"Mg": {"Vzz_1e21_V_per_m2": 0.13, "asymmetry": 0.0, "Vzz_axis": "along c (along its bonds to Mg and Pd)", "isotope": "25Mg", "quadrupole_coupling_size_MHz": 0.639, "highest_NQR_line_MHz": 0.192}, "Pd": {"Vzz_1e21_V_per_m2": 6.92, "asymmetry": 0.0, "isotope": "105Pd", "quadrupole_coupling_size_MHz": 110, "highest_NQR_line_MHz": 33.1}, "Si": {"Vzz_1e21_V_per_m2": 5.82, "asymmetry": 0.0}}}, "structure": {"cell": {"a": 4.286, "c": 8.607}, "sites": [["Mg", "4f", "1/3", "2/3", 0.586], ["Pd", "2c", "1/3", "2/3", 0.25], ["Si", "2b", 0, 0, 0.25]], "relaxed_in": "r²SCAN", "starting_structure": "a calculated one from the Alexandria database"}, "ground_state": {"method": "r²SCAN", "program": "our DFT code", "energy_above_hull_meV_per_atom": 39, "magnetic_order": "none"}, "notes_on_the_results": {"notes": ["At Pd and Si, a coarser mesh of k-points may change the gradient by up to a quarter, or by 0.04 × 10²¹ V/m² where it is small."]}, "run_times": {"this_property": ["Our DFT code, r²SCAN single point with electric field gradients (8 atoms, 3,610 k-points): 6 s on 16 vCPUs (AMD EPYC).", "Our DFT code, r²SCAN single point with electric field gradients (8 atoms, 1,800 k-points): 11 s on 4 vCPUs (AMD EPYC).", "Together these used 2.3 vCPU-minutes."]}}